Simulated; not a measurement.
{"formula": "Ga2VO4", "space_group": "Imma", "property": "magnetic ground state among collinear orders", "method": {"name": "r²SCAN", "program": "dft", "known_error": "On oxides and halides that come out as metals without a U in our tests, it told rightly whether a magnet has a net moment or is an antiferromagnet in 25 of 44, and gave moments to 32 of 38 that have no magnetic order. Its competing phases and elements may have used any of our builds. Put on one zero, their energies agreed within 0.13 meV per atom in nine of ten, but about one magnetic run in fifty ended in another state."}, "notes": ["The moments are spins alone, and a site's is that within a sphere whose radius is about 0.4 of its atom's shortest bond.", "Plain r²SCAN's moments in the antiferromagnetic metals that we tested were about right where the measured ones are large, but 1 to 2 μB too high where those are about 2 μB or less. Plain r²SCAN also gives moments, small or large, to many metals that have no magnetic order.", "Without a U, r²SCAN can turn an insulating oxide or halide with moments into a metal."], "caution": "Some of these results are doubtful; see the notes after them.", "structure": {"cell": {"a": 5.734, "b": 6.034, "c": 8.425}, "sites": [["Ga", "4a", 0, 0, 0], ["Ga", "4e", 0, 0.25, 0.6347], ["V", "4c", 0.25, 0.25, 0.25], ["O", "8h", 0, -0.0012, 0.2341], ["O", "8i", 0.2356, 0.25, 1.0005]], "relaxed_in": "r²SCAN", "starting_structure": "a calculated one from the Alexandria database"}, "values": {"magnetic_order": "antiferromagnetic", "kind_of_order_is_decided_in_this_method": true, "net_moment_μB_per_formula_unit": 0.0, "site_moments_μB": {"V": [2.08, -2.08]}, "list_of_orders": [{"order": "the ground state's order (spins opposed in all of the V–V pairs at 2.92 Å, none at 5.16 Å, all at 5.93 Å and none at 5.98 Å)", "energy_meV_per_magnetic_atom": -84}, {"order": "spins opposed in all of the V–V pairs at 2.92 Å, all at 5.16 Å, none at 5.93 Å and none at 5.98 Å", "energy_meV_per_magnetic_atom": -84}, {"order": "spins opposed in all of the V–V pairs at 2.92 Å, half at 5.16 Å, half at 5.93 Å and all at 5.98 Å", "energy_meV_per_magnetic_atom": -82}, {"order": "spins opposed in half of the V–V pairs at 2.92 Å, half at 5.16 Å, half at 5.93 Å and none at 5.98 Å", "energy_meV_per_magnetic_atom": -38}, {"order": "parallel spins", "energy_meV_per_magnetic_atom": 0}]}, "ground_state": {"method": "r²SCAN", "program": "dft", "energy_above_hull_meV_per_atom": 73}, "notes_on_the_results": {"notes": ["By their coarse meshes of k-points, the list's energies can be several meV off.", "Spins are opposed in all of the V–V pairs at 2.87 Å. The spins form alternating (100) layers, 2.9 Å apart.", "This is the lowest state found from nine collinear starts. The list's distances and energies, per V, are from rougher runs with fewer k-points, on the structure relaxed from parallel spins. With the two compared states relaxed and with the full k-points, this state lies 115 meV per V below parallel spins. The list leaves out further states, from −37 up."]}}